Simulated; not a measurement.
{"material": "amorphous SiO₂/largely crystalline HfO₂ with an oxide layer of 75% Pm and 25% Lu", "family": "dipole layers between amorphous silica and largely crystalline hafnia", "design": {"dopant": "Pm", "codopant": "Lu", "share": 25}, "added_cations_1e14_per_cm2": {"Lu": 1.81, "Pm": 5.44}, "method": "Learned potentials made this structure. NEP89 quenched the two films, and PET-MAD relaxed them, and then, with every mass set to 25 u, melted the middle of the stack at 5000 K, held it at 3200 K for 4.5 ps, cooled it to 1400 K in 9 ps and then to 100 K, and relaxed it. r²SCAN in our DFT code at 500 eV (PAW, Γ point, dipole correction) then relaxed it for up to 12 steps, towards 0.12 eV/Å. Atoms tagged 0 stayed where the potentials put them, and those tagged 2 moved as one body. The undoped stacks' and crystalline oxides' values were calculated beforehand in our DFT code, with the same PAW files. A threshold shift is the vacuum step of a blank, which is the same stack with a layer of HfO₂, less this stack's. The learned potential is poor for open 4f shells, so it melted La in place of Pm, and only the DFT relaxation tells the two apart. There Pm is trivalent, with its 4f electrons held in the core, so their levels are left out of the gap.", "check_against_measurements": "This method missed its check: for six elements, differences between mean shifts were 0.32 V off, where 0.25 was allowed and predicting no change gives 0.44. That supports a large change's direction, and not its size. The other quantities are unchecked. No measured shift was compared for Lu. No measured shift was compared for Pm.", "limits": "There is no silicon channel, gate metal or fixed charge, and the layer was put at the interface by hand. The potentials have no explicit long-range electrostatics. PET-MAD's energies favour large dipoles more than r²SCAN's do, so it probably exaggerates differences between layers. The slab's free faces can set its gap. The melt's height is fixed by an assumed volume for each oxide, which the added thickness mostly repeats.", "note": "This is one small glass. Its step scatters from glass to glass by 0.6 to 1.2 V, depending on the layer, so only the mean of many is a prediction. A state's shares are as our DFT code divides it among the atoms, and another division would give other shares.", "caution": "Some of these results are doubtful; see the notes after them.", "zero_of_the_shifts": "The blank only adds HfO₂ to HfO₂, which should shift nothing, yet its vacuum step lies 0.26 ± 0.05 V from that of the stack with no layer, for an unknown cause. So the zero of these shifts is unsure by about that much, and those from the blank were mostly more negative than the measured ones.", "threshold_shift_of_all_cells_V": {"mean": -0.465, "standard_error": 0.071, "cells": 128, "mean_from_the_stack_with_no_layer": -0.201}, "r2SCAN": {"vacuum_step_hafnia_less_silica_eV": -0.251, "slab_gap_eV": 3.714, "highest_filled_state_shares": {"O": 0.92, "Si": 0.0, "Hf": 0.02, "Pm": 0.02, "Lu": 0.03}, "lowest_empty_state_shares": {"O": 0.64, "Si": 0.22, "Hf": 0.0, "Pm": 0.13, "Lu": 0.0}, "threshold_shift_V": -1.451, "largest_force_left_eV_per_angstrom": 0.099, "dopants": {"Lu": {"effective_coordination_number": 4.4, "oxygen_bond_angstrom": 2.172, "share_of_its_oxygens_on_Si": 0.45, "share_of_its_oxygens_on_Hf": 0.45}, "Pm": {"effective_coordination_number": 4.71, "oxygen_bond_angstrom": 2.329, "share_of_its_oxygens_on_Si": 0.48, "share_of_its_oxygens_on_Hf": 0.38}}, "Si_O_Si_bridges": 41, "oxygens_on_one_Si": 14, "O_O_bonds": 0}, "structure_from_the_learned_potentials": {"cell_angstrom": [10.5, 10.5, 29.0], "elements": "O O O O O Si Si Si Si O Si Si O O O O O O O O Si Si O O Si Si O O O O Si O O Si Si O O Si O O Si Si Si Si O Si O O O O O O Si Si O O O Si O O O O O Si O O O O O Si O O Hf O Hf Hf Hf Hf O O O O O O O O O O O Hf O O O O O O O O O O O O O O Hf Hf Hf O O O O O Hf Hf Hf O O O O O Hf Hf Hf Hf Hf Hf O Hf O Hf Hf O O O O O Hf Hf O O Hf O O O O O Pm Pm O O O Pm O O Pm O Lu Pm O Lu Pm O O O", "tags": "01101001111001001110010101100011110000111111101110000111000000000011100122111121112121122122212112121221121221212121121212212222112211112122211211111111111111111111", "positions_angstrom": [[1.5, 6.109, 8.434], [0.803, 9.447, 11.067], [10.278, 7.161, 10.077], [9.453, 1.032, 5.107], [9.242, 6.934, 14.43], [4.208, 8.184, 6.112], [9.647, 2.476, 5.902], [8.397, 7.168, 13.117], [0.096, 7.952, 11.468], [3.354, 9.346, 10.277], [6.694, 3.791, 9.068], [3.072, 6.487, 8.3], [7.533, 4.379, 7.803], [8.008, 1.54, 12.358], [8.498, 3.562, 5.488], [2.8, 2.696, 7.426], [1.99, 0.925, 9.622], [6.29, 3.46, 12.484], [5.437, 8.311, 11.338], [9.347, 2.106, 7.465], [7.524, 4.675, 6.216], [0.978, 1.739, 14.126], [7.769, 8.031, 7.545], [6.075, 4.848, 15.026], [6.704, 9.218, 7.575], [0.473, 7.352, 8.641], [7.996, 5.714, 12.456], [3.265, 4.152, 5.341], [8.193, 6.123, 5.832], [9.105, 8.671, 5.305], [6.413, 1.814, 12.415], [4.917, 9.959, 16.494], [9.34, 0.5, 9.568], [6.648, 4.939, 11.946], [9.963, 10.041, 5.618], [0.976, 9.902, 5.099], [5.645, 8.907, 6.39], [2.952, 1.328, 8.29], [5.494, 1.33, 11.077], [5.888, 1.062, 13.743], [5.487, 7.542, 12.756], [4.638, 8.36, 9.941], [1.849, 9.76, 9.826], [4.676, 5.231, 15.71], [9.117, 8.205, 12.09], [2.338, 2.895, 5.869], [7.103, 2.183, 9.251], [3.913, 6.906, 9.658], [6.932, 4.765, 10.332], [3.351, 7.867, 7.465], [0.69, 3.065, 5.737], [9.98, 10.101, 7.24], [4.397, 5.188, 5.98], [5.504, 1.742, 9.505], [5.757, 8.951, 8.919], [5.442, 5.964, 12.361], [5.934, 4.643, 5.776], [2.359, 10.478, 5.714], [3.961, 5.355, 7.548], [3.424, 9.337, 5.292], [2.252, 0.192, 7.346], [2.692, 1.472, 5.119], [4.458, 0.77, 8.554], [8.807, 7.499, 6.438], [10.143, 7.243, 7.302], [4.354, 6.725, 5.365], [1.283, 8.749, 8.715], [1.006, 0.626, 12.918], [5.085, 3.314, 9.109], [9.003, 0.622, 8.022], [7.481, 0.161, 7.592], [1.096, 7.33, 12.54], [3.913, 5.021, 23.473], [5.063, 3.27, 23.897], [8.119, 8.533, 19.633], [5.349, 3.382, 18.655], [0.169, 6.715, 18.418], [2.786, 2.449, 16.534], [10.313, 3.28, 23.901], [4.364, 5.264, 19.037], [7.948, 10.304, 15.772], [2.492, 1.602, 14.784], [2.621, 3.278, 23.848], [9.163, 10.232, 19.265], [5.383, 5.022, 22.084], [9.256, 1.899, 17.692], [1.661, 6.783, 20.223], [5.382, 8.523, 22.081], [10.309, 10.279, 23.896], [5.457, 10.432, 18.318], [7.868, 10.277, 23.847], [7.91, 8.527, 21.89], [5.384, 1.525, 22.078], [9.278, 6.763, 20.02], [2.618, 10.275, 23.844], [1.459, 10.375, 20.286], [9.395, 5.025, 18.054], [2.662, 1.53, 21.889], [6.531, 8.608, 18.314], [2.66, 8.529, 21.884], [1.2, 3.556, 16.357], [5.06, 10.274, 23.894], [5.058, 6.772, 23.896], [4.319, 3.879, 16.684], [5.507, 6.831, 18.532], [1.248, 10.28, 22.371], [2.737, 1.449, 19.732], [7.911, 5.026, 21.892], [10.309, 6.776, 23.897], [3.924, 3.119, 20.063], [7.866, 6.78, 23.847], [6.706, 6.748, 20.216], [6.502, 3.274, 22.372], [8.146, 1.479, 19.583], [1.252, 3.28, 22.373], [4.11, 1.703, 18.035], [6.752, 5.018, 18.18], [7.913, 1.529, 21.89], [6.771, 10.361, 20.18], [7.87, 3.277, 23.848], [2.66, 4.837, 19.894], [3.911, 8.523, 23.47], [9.161, 8.526, 23.475], [8.146, 5.002, 19.762], [6.498, 6.773, 22.372], [9.164, 5.026, 23.476], [2.617, 6.778, 23.84], [3.916, 1.523, 23.472], [9.065, 7.92, 17.78], [0.148, 3.295, 18.301], [6.499, 10.275, 22.371], [0.132, 8.529, 22.085], [1.397, 3.158, 20.185], [9.067, 4.229, 15.323], [3.79, 7.846, 18.505], [3.93, 10.232, 19.642], [9.165, 1.529, 23.476], [2.487, 8.699, 19.78], [0.134, 1.532, 22.085], [2.662, 5.024, 21.887], [1.246, 6.778, 22.368], [1.261, 8.506, 18.203], [1.406, 4.996, 18.428], [0.132, 5.028, 22.083], [0.606, 3.107, 13.338], [0.811, 6.588, 16.463], [10.005, 1.511, 11.403], [8.187, 2.152, 15.479], [1.8, 9.085, 15.44], [5.111, 6.608, 16.561], [6.705, 3.335, 20.206], [7.938, 5.917, 16.152], [1.571, 1.666, 18.033], [6.628, 1.664, 18.173], [2.342, 9.261, 13.4], [4.518, 8.285, 13.792], [6.143, 9.777, 14.869], [0.673, 5.21, 14.616], [3.234, 5.736, 15.13], [2.725, 7.559, 16.512], [10.09, 9.986, 16.932], [10.326, 1.237, 15.153], [6.946, 7.892, 13.498], [9.246, 3.234, 19.888]]}, "structure_after_r2SCAN": {"cell_angstrom": [10.5, 10.5, 29.0], "elements": "O O O O O Si Si Si Si O Si Si O O O O O O O O Si Si O O Si Si O O O O Si O O Si Si O O Si O O Si Si Si Si O Si O O O O O O Si Si O O O Si O O O O O Si O O O O O Si O O Hf O Hf Hf Hf Hf O O O O O O O O O O O Hf O O O O O O O O O O O O O O Hf Hf Hf O O O O O Hf Hf Hf O O O O O Hf Hf Hf Hf Hf Hf O Hf O Hf Hf O O O O O Hf Hf O O Hf O O O O O Pm Pm O O O Pm O O Pm O Lu Pm O Lu Pm O O O", "tags": "01101001111001001110010101100011110000111111101110000111000000000011100122111121112121122122212112121221121221212121121212212222112211112122211211111111111111111111", "positions_angstrom": [[1.5, 6.109, 8.434], [0.762, 9.421, 11.048], [10.22, 7.164, 10.055], [9.453, 1.032, 5.107], [9.072, 6.779, 14.464], [4.208, 8.184, 6.112], [9.647, 2.476, 5.902], [8.3, 7.115, 13.132], [0.028, 7.938, 11.459], [3.346, 9.328, 10.286], [6.665, 3.782, 9.055], [3.072, 6.487, 8.3], [7.533, 4.379, 7.803], [8.018, 1.532, 12.28], [8.498, 3.562, 5.488], [2.8, 2.696, 7.426], [1.994, 0.913, 9.623], [6.266, 3.447, 12.441], [5.493, 8.282, 11.289], [9.347, 2.106, 7.465], [7.524, 4.675, 6.216], [0.759, 1.577, 14.176], [7.769, 8.031, 7.545], [5.79, 4.954, 14.992], [6.704, 9.218, 7.575], [0.469, 7.354, 8.646], [7.923, 5.7, 12.392], [3.265, 4.152, 5.341], [8.193, 6.123, 5.832], [9.105, 8.671, 5.305], [6.436, 1.81, 12.399], [4.709, 10.038, 16.422], [9.358, 0.507, 9.558], [6.57, 4.931, 11.902], [9.963, 10.041, 5.618], [0.976, 9.902, 5.099], [5.645, 8.907, 6.39], [2.952, 1.328, 8.29], [5.488, 1.308, 11.086], [5.981, 1.107, 13.785], [5.414, 7.515, 12.707], [4.639, 8.359, 9.934], [1.84, 9.751, 9.842], [4.344, 5.217, 15.638], [9.064, 8.155, 12.128], [2.338, 2.895, 5.869], [7.082, 2.179, 9.234], [3.913, 6.902, 9.65], [6.859, 4.795, 10.285], [3.351, 7.867, 7.465], [0.69, 3.065, 5.737], [9.98, 10.101, 7.24], [4.397, 5.188, 5.98], [5.492, 1.738, 9.519], [5.74, 8.957, 8.898], [5.349, 5.939, 12.306], [5.934, 4.643, 5.776], [2.359, 10.478, 5.714], [3.961, 5.355, 7.548], [3.424, 9.337, 5.292], [2.252, 0.192, 7.346], [2.692, 1.472, 5.119], [4.458, 0.77, 8.554], [8.807, 7.499, 6.438], [10.143, 7.243, 7.302], [4.354, 6.725, 5.365], [1.294, 8.739, 8.716], [0.826, 0.429, 13.009], [5.055, 3.301, 9.108], [9.003, 0.622, 8.022], [7.481, 0.161, 7.592], [1.043, 7.303, 12.504], [3.522, 5.011, 23.43], [4.672, 3.26, 23.855], [7.737, 8.476, 19.587], [4.994, 3.391, 18.618], [-0.2, 6.677, 18.38], [2.492, 2.436, 16.532], [9.922, 3.27, 23.859], [4.016, 5.256, 19.018], [7.748, 10.198, 15.83], [2.276, 1.55, 14.811], [2.23, 3.268, 23.806], [8.788, 10.184, 19.233], [4.993, 5.012, 22.041], [8.948, 1.811, 17.66], [1.271, 6.766, 20.175], [4.992, 8.513, 22.039], [9.919, 10.269, 23.854], [5.119, 10.451, 18.287], [7.477, 10.268, 23.804], [7.519, 8.517, 21.847], [4.993, 1.515, 22.036], [8.904, 6.73, 19.99], [2.228, 10.265, 23.802], [1.081, 10.367, 20.242], [9.028, 4.984, 18.016], [2.272, 1.52, 21.846], [6.148, 8.596, 18.286], [2.27, 8.519, 21.842], [0.892, 3.512, 16.325], [4.669, 10.264, 23.851], [4.667, 6.762, 23.854], [4.028, 3.869, 16.626], [5.136, 6.827, 18.457], [0.858, 10.27, 22.328], [2.383, 1.424, 19.707], [7.521, 5.016, 21.849], [9.918, 6.766, 23.855], [3.55, 3.113, 20.019], [7.476, 6.77, 23.805], [6.325, 6.731, 20.164], [6.111, 3.264, 22.329], [7.786, 1.449, 19.551], [0.861, 3.27, 22.331], [3.791, 1.698, 18.023], [6.402, 5.039, 18.092], [7.522, 1.519, 21.848], [6.394, 10.372, 20.131], [7.479, 3.267, 23.806], [2.304, 4.823, 19.862], [3.52, 8.513, 23.427], [8.77, 8.517, 23.432], [7.765, 4.986, 19.717], [6.107, 6.764, 22.33], [8.774, 5.016, 23.433], [2.226, 6.769, 23.798], [3.525, 1.514, 23.43], [8.682, 7.862, 17.732], [-0.189, 3.25, 18.295], [6.109, 10.265, 22.329], [-0.258, 8.519, 22.042], [1.019, 3.14, 20.154], [8.805, 4.1, 15.316], [3.408, 7.813, 18.495], [3.547, 10.203, 19.569], [8.774, 1.519, 23.434], [2.095, 8.684, 19.734], [-0.256, 1.522, 22.043], [2.271, 5.014, 21.844], [0.856, 6.768, 22.326], [0.859, 8.481, 18.154], [1.049, 4.953, 18.4], [-0.258, 5.018, 22.04], [0.346, 2.912, 13.337], [0.451, 6.478, 16.446], [10.011, 1.407, 11.456], [8.058, 1.985, 15.47], [1.626, 8.965, 15.388], [4.631, 6.608, 16.514], [6.33, 3.352, 20.165], [7.691, 5.756, 16.123], [1.241, 1.65, 18.01], [6.31, 1.678, 18.131], [2.194, 9.113, 13.392], [4.391, 8.295, 13.662], [5.979, 9.734, 14.862], [0.365, 5.042, 14.684], [2.875, 5.614, 15.025], [2.356, 7.421, 16.508], [9.742, 9.95, 17.031], [10.126, 1.101, 15.234], [6.847, 7.84, 13.504], [8.873, 3.207, 19.837]]}, "notes_on_the_results": {"known_limit": "Where our DFT code holds a lanthanide's 4f shell in the core, it uses pslibrary's PAW files with an added f projector. That projector was set by agreement with VASP, so a repeat in VASP isn't wholly independent. "}, "run_times": ["melt and quench of 2 cells with the learned potential PET-MAD, 64 runs (164 atoms): 3,929 to 6,379 s each on 4 vCPUs (AMD EPYC).", "r²SCAN relaxation in our DFT code, 128 runs (164 atoms): 197 to 1,053 s each on 16 vCPUs (AMD EPYC, Intel Xeon).", "HSE06 single point in our DFT code, 4 runs (164 atoms): 778 to 956 s each on 16 vCPUs (AMD EPYC, Intel Xeon)."]}